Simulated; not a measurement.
{"formula": "Cd4ZnO5", "space_group": "R3m", "property": "lattice thermal conductivity", "of": {"temperature_K": 300}, "method": {"name": "the phonons' Boltzmann equation with three-phonon, four-phonon and isotope scattering, and wave-like tunnelling between branches, on forces from r²SCAN", "program": "The DFT code, phono3py 4.13 and FourPhonon 1.3, with our own scripts for the force constants", "known_error": "In our test of r²SCAN near 300 K on 44 crystals that are bonded in three dimensions, it lay typically 13% above single crystals' measured values and 50% above polycrystals', and one in ten was off by a factor of 2."}, "notes": ["Cd and Zn are ordered here on sites with like surroundings, over which a real sample may mix them at random. The conductivity is the ordered model's. Scattering by disorder is left out, so the disordered alloy's may be several times lower, above all where it mixes unlike masses.", "The conductivity is a mean over directions, for the perfect lattice as it is at 0 K, whether or not that survives to this temperature.", "The force constants were fitted to the forces in 142 randomly displaced supercells, without the long-range forces of Born charges, for which the crystal's gap in r²SCAN is too narrow.", "The strongest bonds set the cubic forces' share, which says little of a loosely held atom.", "The carriers' medians are weighted by the heat that each mode carries, and that of the free path needn't be the product of the other two. These medians follow whichever modes still carry the heat, so more scattering can raise them.", "Branches are counted from the lowest at each wavevector.", "The phonons' mesh has 867 wavevectors, and a listed mode's share of the heat is that of all its equivalent wavevectors together. The modes nearest Γ also stand for the longer waves that the mesh misses, so their shares, and those of the lowest frequencies, depend on the mesh. The four-phonon rates are sampled at random, so the lifetime and share of a mode that is scattered mostly that way can be far off.", "Tunnelling between branches is in the conductivity, and is left out of the shares of the heat and of the medians.", "The grains' walls are taken to scatter every phonon. The values by axis within one grain have the bulk crystal's tunnelling.", "An element's sites are numbered in the order in which the structure lists them.", "Wavevectors q are in the reciprocal axes of the conventional cell.", "The remaining notes are on the crystal's structure and ground state.", "The gap of an oxide of Zn, Cd, In or tetravalent Sn in r²SCAN is often half the real one."], "values": {"conductivity_W_per_m_K": 6.7, "conductivity_by_axis_W_per_m_K": {"a": 7.7, "b": 7.7, "c": 4.7}, "isotopically_pure_conductivity_W_per_m_K": 6.8, "conductivity_in_100_nm_grains_W_per_m_K": 5.1, "conductivity_by_axis_within_one_100_nm_grain_W_per_m_K": {"a": 6.0, "b": 6.0, "c": 3.3}, "frequency_below_which_heat_is_carried_in_100_nm_grains_cm-1": {"50%": 60, "90%": 147}, "percent_of_heat_by_the_lowest_three_branches_in_100_nm_grains": 34, "lattice_thermal_diffusivity_mm2_per_s": 2.9, "isochoric_heat_capacity_MJ_per_m3_K": 2.28, "heat_carriers": {"median_free_path_nm": 20, "median_speed_km_per_s": 1.9, "median_lifetime_ps": 11, "percent_of_heat_capacity_that_carries_half_the_heat": 4.3}, "frequency_below_which_heat_is_carried_cm-1": {"50%": 53, "90%": 126}, "percent_of_heat_by_frequency_cm-1": {"0 to 20": 5, "20 to 40": 24, "40 to 60": 29, "60 to 80": 19, "80 to 100": 9, "100 to 120": 2, "120 to 140": 2, "140 to 160": 3, "160 to 180": 2, "over 180": 4}, "percent_of_heat_by_branch": {"1": 10, "2": 15, "3": 13, "4": 10, "5": 6, "6": 8, "7 to 30": 38}, "modes_that_carry_the_most_heat": [{"branch": 4, "at": "q = (1/17, 0, 0)", "equivalent_wavevectors": 6, "frequency_cm-1": 30, "speed_km_per_s": 4.2, "lifetime_ps": 39, "percent_of_heat": 3.3}, {"branch": 9, "at": "q = (0, 0, 1)", "equivalent_wavevectors": 2, "frequency_cm-1": 41, "speed_km_per_s": 5.3, "lifetime_ps": 34, "percent_of_heat": 2.1}, {"branch": 3, "at": "q = (1/17, 0, 1)", "equivalent_wavevectors": 6, "frequency_cm-1": 20, "speed_km_per_s": 2.4, "lifetime_ps": 67, "percent_of_heat": 2.0}, {"branch": 2, "at": "q = (1/17, 0, 0)", "equivalent_wavevectors": 6, "frequency_cm-1": 12, "speed_km_per_s": 2.0, "lifetime_ps": 94, "percent_of_heat": 1.8}, {"branch": 9, "at": "q = (0, 1/17, 1)", "equivalent_wavevectors": 6, "frequency_cm-1": 48, "speed_km_per_s": 4.3, "lifetime_ps": 18, "percent_of_heat": 1.7}, {"branch": 9, "at": "q = (1/17, 0, 1)", "equivalent_wavevectors": 6, "frequency_cm-1": 47, "speed_km_per_s": 4.0, "lifetime_ps": 18, "percent_of_heat": 1.4}, {"branch": 9, "at": "q = (1/17, 1/17, 1)", "equivalent_wavevectors": 12, "frequency_cm-1": 61, "speed_km_per_s": 3.8, "lifetime_ps": 12, "percent_of_heat": 1.4}, {"branch": 1, "at": "q = (1/17, 0, 0)", "equivalent_wavevectors": 6, "frequency_cm-1": 9, "speed_km_per_s": 1.9, "lifetime_ps": 72, "percent_of_heat": 1.3}], "heat_capacity_weighted_anharmonic_linewidth_percent_of_frequency": 2.3, "cubic_forces_at_classical_thermal_displacements_percent_of_harmonic": 25, "four_phonon_percent_of_heat_carrying_phonons_scattering": 19, "tunnelling_percent_of_conductivity": 3}, "structure": {"cell": {"a": 3.489, "c": 43.648}, "sites": [["Cd", "3a", 0, 0, 0], ["Cd", "3a", 0, 0, 0.1951], ["Cd", "3a", 0, 0, 0.4025], ["Cd", "3a", 0, 0, 0.5975], ["Zn", "3a", 0, 0, 0.7985], ["O", "3a", 0, 0, 0.0499], ["O", "3a", 0, 0, 0.245], ["O", "3a", 0, 0, 0.4529], ["O", "3a", 0, 0, 0.6475], ["O", "3a", 0, 0, 0.8428]], "relaxed_in": "r²SCAN", "starting_structure": "a calculated one from the Alexandria database"}, "ground_state": {"method": "r²SCAN", "program": "dft", "energy_above_hull_meV_per_atom": 110, "magnetic_order": "none"}, "notes_on_the_results": {"notes": ["The conductivity would be 29% higher without four-phonon scattering, and 8% lower in the relaxation-time approximation.", "Our own correction for the longest sound waves, which phono3py's mesh samples poorly, gives 7% of the conductivity.", "Tunnelling isn't calculated again for the mean values without four-phonon scattering, with one isotope of each element and in grains, but is held at 0.23 W/(m K).", "By the fitted force constants, the lowest optical mode at Γ is 26 cm⁻¹, moving the atoms mostly perpendicular to c, with 75% of its kinetic energy on Cd (42% on Cd1 and 29% on Cd2), 13% on Zn and 12% on O; and the lowest mode of the waves that double the cell, at q = (0, 0, 3/2), is 14 cm⁻¹, moving the atoms mostly perpendicular to c, with 67% of its kinetic energy on Cd (35% on Cd2 and 16% on Cd3), 19% on Zn and 14% on O. Under 40 cm⁻¹ the fit can be off by tens of cm⁻¹, and can hide a weak instability.", "A separate calculation of its harmonic spectrum, by frozen waves, found no imaginary mode at its own wavevectors."]}, "run_times": {"this_property": ["Drawing of randomly displaced supercells: 1 s on 4 vCPUs (AMD EPYC).", "r²SCAN single point, 62 runs: from 22 s (30 atoms, 32 k-points) to 4.0 min (40 atoms, 28 k-points) on 4 vCPUs, summing to 88 min.", "r²SCAN single point, 78 runs: from 8 s (30 atoms, 32 k-points) to 56 s (40 atoms, 32 k-points) on 16 vCPUs, summing to 26 min.", "r²SCAN single point, 6 runs (50 atoms, 28 k-points): 3 to 4 s each on one H100 GPU, summing to 20 s.", "phono3py and FourPhonon, phonon Boltzmann transport with three-phonon scattering and randomly sampled four-phonon processes, after a fit of force constants to given forces (10 atoms, 867 three-phonon q-points): 2.9 min on 16 vCPUs (Intel Xeon).", "Together these used 14 vCPU-hours and 20 s of an H100."]}}